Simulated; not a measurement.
{"formula": "Ba2Au3Ga4Sn", "space_group": "P-4m2", "property": "Bader charges", "method": {"name": "r²SCAN, with Bader's analysis of the density", "program": "our DFT code", "known_error": "In our tests on over 100 crystals, our DFT code's and VASP's mean charges of an element differed by 0.01 e in the median, and by about 0.3 e at most, in perchlorates, where our DFT code's match a calculation with all the electrons."}, "notes": ["Sites are numbered by element in the order of the structure's list, and are given only where an element's atoms differ by 0.05 e or more.", "A Bader charge is not an oxidation state: in a salt it's usually smaller, and in an alloy it also counts how the atoms share the space.", "Our own script averages the atoms' charges, and gives any maximum of the density on a bond between two like atoms of a non-metal or metalloid to those atoms.", "Electrons between the atoms, as in an electride, count as an atom's unless the density has a maximum there.", "The values leave out spin–orbit coupling."], "structure": {"cell": {"a": 4.608, "c": 11.046}, "sites": [["Ba", "2g", 0, 0.5, 0.2572], ["Au", "1a", 0, 0, 0], ["Au", "2g", 0, 0.5, 0.6188], ["Ga", "1c", 0.5, 0.5, 0.5], ["Ga", "1d", 0, 0, 0.5], ["Ga", "2g", 0, 0.5, 0.8566], ["Sn", "1b", 0.5, 0.5, 0]], "relaxed_in": "r²SCAN", "starting_structure": "a calculated one from the Alexandria database"}, "values": {"mean_charges_e": {"Ba": 1.28, "Au": -1.07, "Ga": 0.19, "Sn": -0.11}, "charges_of_unlike_sites_e": {"Au1": -0.92, "Au2": -1.15, "Ga1": 0.33, "Ga2": 0.33, "Ga3": 0.05}, "mean_basin_volumes_Å3": {"Ba": 25.8, "Au": 27.7, "Ga": 18.4, "Sn": 26.2}}, "ground_state": {"method": "r²SCAN", "program": "our DFT code", "energy_above_hull_meV_per_atom": 15, "magnetic_order": "none"}, "run_times": {"this_property": ["Our DFT code, r²SCAN single point with Bader charges (10 atoms, 384 k-points): 38 s on 4 vCPUs (AMD EPYC)."]}}